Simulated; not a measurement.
{"material": "amorphous Al₂Mg₂O₅ on Ga₂AsP", "family": "amorphous insulators on silicon, germanium and other cubic channels", "design": {"channel": "Ga2AsP", "host": "Al", "guest": "Mg", "share": 0.5, "nitrogen": 0}, "what": "one periodic stack of amorphous Al₂Mg₂O₅ and Ga₂AsP(001), with two interfaces", "formula": "Al34Ga48Mg34As20O97P20", "method": "A stack is periodic, with two abrupt interfaces on Ga₂AsP(001), and has no native oxide, interlayer, hydrogen or fixed charge. Both of the channel's faces end in Ga. The insulator has just enough extra anions to take the electrons of the faces' cut bonds. The channel is an unstrained, ordered cell of eight atoms, and not a random alloy. The insulator was melted and quenched between the faces by the learned potential PET-MAD, with every mass set to 25 u, under restraints that keep the channel whole, its back bonds free of anions, the anions apart and the film unpolarised. Then r²SCAN relaxed it for up to about eight steps at one k-point, with the channel's inner planes held, and lined up the two sides by the potentials at their atoms. The insulator's edges are medians over 6 cells of the glass alone, which PET-MAD quenched and r²SCAN relaxed. They are from PBE0 with 1/ε∞ of exact exchange, in one snapshot of PET-MAD's zero-point and 300 K vibrations. The channel's edges are HSE06's at r²SCAN's lattice, with the valence edge raised as spin–orbit coupling raises r²SCAN's. The code is our DFT code, but for the channel's lattice and spin–orbit shift and the glass's ε∞, which are VASP's.", "check_against_measurements": {"summary": "This method failed its check, against internal photoemission from one group on 12 channels and photoemission from seven groups on silicon. Between channels, a change in the insulator's conduction edge over the channel's valence edge was 0.68 eV off (root mean square), where 0.5 was allowed and predicting no change gives 0.70. A change of insulator was 0.69 eV off for electrons, against 0.64, and 0.87 for holes, against 0.92. Without silica, both were about twice as far off as predicting no change. Against internal photoemission, the conduction edges of insulators other than silica lay 0.5 eV too low on silicon, on average, and 0.5 eV too high on germanium. Barriers for holes were 0.7 eV too high on average, and Al₂O₃'s and HfO₂'s on silicon 0.9 to 2.3 eV too high. Nine of the alloy channels weren't compared, SiGe among them. The channel's gap, which the barrier for electrons subtracts, is unchecked, as are the density, the permittivity and the bonds.", "properties": {}}, "caveats": ["The potential feels no long-range field, and it sets where the ions near the interface end up, and so the interface's dipole. Melting eight pairs again in r²SCAN moved their mean barriers by up to 0.7 eV, and the standard errors leave that out.", "A stack has a gap if r²SCAN gives it over 0.3 eV at its one k-point. The others are averaged in, and the mean is unsound if they are the majority.", "By our own rule, a cell is partly crystallised if its cations' strongest Bragg peak is over half a perfect crystal's. Glassy ones have 0.15 to 0.4 of it, and some lie between.", "The hybrid's gaps of these glasses can miss those of real films by about 2 eV either way. Silica's is 9.9 eV against a measured 8.9 (Afanas'ev and Stesmans, 2000)."], "this_stack": {"electron_barrier_ev": 1.115, "hole_barrier_ev": 3.662, "r2scan_gap_at_one_k_point_ev": 1.976}, "mean_of_all_stacks": {"electron_barrier_ev": 1.411, "hole_barrier_ev": 3.367, "percent_with_a_gap": 100.0}, "partly_crystallised": false, "strongest_bragg_peak_of_the_cations": 0.154, "mean_atom_of_the_channel_faces": {"bonds_to_insulator_anions": 1.938, "bonds_to_insulator_cations": 0.375, "bonds_along_the_face": 0.0, "share_with_under_four_bonds": 0.062}, "largest_force_left_ev_angstrom": 0.104, "quench_ps": 14.1, "structure_from_learned_potential": {"lattice_angstrom": [[11.115, 0.0, 0.0], [0.0, 11.115, 0.0], [0.0, 0.0, 31.975]], "sites_fractional": [["Ga", 0.0287, 0.0072, 0.4353], ["Ga", 0.2144, 0.2328, 0.4223], ["Ga", 0.0246, 0.5395, 0.4415], ["Ga", 0.2504, 0.736, 0.4461], ["Ga", 0.4962, 0.9987, 0.4251], ["Ga", 0.6996, 0.2149, 0.4414], ["Ga", 0.5342, 0.5124, 0.4385], ["Ga", 0.7215, 0.7629, 0.4288], ["P", 0.1176, 0.3925, 0.3915], ["As", 0.375, 0.1361, 0.3867], ["P", 0.1393, 0.8727, 0.3935], ["As", 0.3792, 0.6208, 0.3972], ["P", 0.6284, 0.3694, 0.394], ["As", 0.8712, 0.1252, 0.399], ["P", 0.616, 0.8783, 0.3829], ["As", 0.877, 0.6361, 0.3947], ["Ga", 0.9978, 0.2508, 0.35], ["Ga", 0.2445, 0.9988, 0.3472], ["Ga", 0.0095, 0.7547, 0.3497], ["Ga", 0.2503, 0.5026, 0.3485], ["Ga", 0.5092, 0.2585, 0.3463], ["Ga", 0.7525, 0.0057, 0.3476], ["Ga", 0.496, 0.7423, 0.3466], ["Ga", 0.7515, 0.5019, 0.3503], ["P", 0.125, 0.125, 0.3042], ["As", 0.375, 0.375, 0.3042], ["P", 0.125, 0.625, 0.3042], ["As", 0.375, 0.875, 0.3042], ["P", 0.625, 0.125, 0.3042], ["As", 0.875, 0.375, 0.3042], ["P", 0.625, 0.625, 0.3042], ["As", 0.875, 0.875, 0.3042], ["Ga", 0.0044, 0.0, 0.2607], ["Ga", 0.2456, 0.25, 0.2607], ["Ga", 0.0044, 0.5, 0.2607], ["Ga", 0.2456, 0.75, 0.2607], ["Ga", 0.5044, 0.0, 0.2607], ["Ga", 0.7456, 0.25, 0.2607], ["Ga", 0.5044, 0.5, 0.2607], ["Ga", 0.7456, 0.75, 0.2607], ["P", 0.125, 0.375, 0.2173], ["As", 0.375, 0.125, 0.2173], ["P", 0.125, 0.875, 0.2173], ["As", 0.375, 0.625, 0.2173], ["P", 0.625, 0.375, 0.2173], ["As", 0.875, 0.125, 0.2173], ["P", 0.625, 0.875, 0.2173], ["As", 0.875, 0.625, 0.2173], ["Ga", 0.0044, 0.25, 0.1738], ["Ga", 0.2456, 0.0, 0.1738], ["Ga", 0.0044, 0.75, 0.1738], ["Ga", 0.2456, 0.5, 0.1738], ["Ga", 0.5044, 0.25, 0.1738], ["Ga", 0.7456, 0.0, 0.1738], ["Ga", 0.5044, 0.75, 0.1738], ["Ga", 0.7456, 0.5, 0.1738], ["P", 0.125, 0.125, 0.1304], ["As", 0.375, 0.375, 0.1304], ["P", 0.125, 0.625, 0.1304], ["As", 0.375, 0.875, 0.1304], ["P", 0.625, 0.125, 0.1304], ["As", 0.875, 0.375, 0.1304], ["P", 0.625, 0.625, 0.1304], ["As", 0.875, 0.875, 0.1304], ["Ga", 0.0034, 0.0006, 0.0861], ["Ga", 0.2445, 0.2474, 0.0864], ["Ga", 0.9971, 0.5011, 0.0854], ["Ga", 0.2447, 0.7563, 0.0875], ["Ga", 0.5042, 0.0007, 0.0848], ["Ga", 0.7474, 0.2478, 0.0844], ["Ga", 0.5072, 0.5034, 0.0879], ["Ga", 0.7482, 0.7495, 0.0847], ["P", 0.1176, 0.3691, 0.0444], ["As", 0.374, 0.1274, 0.039], ["P", 0.1261, 0.8782, 0.0415], ["As", 0.3823, 0.6383, 0.0472], ["P", 0.6299, 0.3862, 0.0431], ["As", 0.8806, 0.1199, 0.0388], ["P", 0.6285, 0.8787, 0.0401], ["As", 0.8742, 0.6256, 0.0376], ["Ga", 0.0136, 0.2455, 0.9942], ["Ga", 0.2237, 0.019, 0.9965], ["Ga", 0.0413, 0.7216, 0.9994], ["Ga", 0.2483, 0.5041, 0.0127], ["Ga", 0.4758, 0.2961, 0.0049], ["Ga", 0.7697, 0.9777, 0.9936], ["Ga", 0.5166, 0.742, 0.9984], ["Ga", 0.7237, 0.5219, 0.9916], ["O", 0.3268, 0.2879, 0.7561], ["Mg", 0.6046, 0.1691, 0.9234], ["O", 0.8984, 0.2383, 0.5278], ["O", 0.8498, 0.1827, 0.7873], ["O", 0.2871, 0.191, 0.5948], ["O", 0.7223, 0.2213, 0.881], ["O", 0.7709, 0.7116, 0.8033], ["Mg", 0.4085, 0.579, 0.5309], ["O", 0.7242, 0.0923, 0.6951], ["O", 0.8953, 0.8942, 0.5697], ["O", 0.1194, 0.8444, 0.6236], ["Al", 0.1007, 0.1643, 0.8395], ["Al", 0.3307, 0.5962, 0.8633], ["Mg", 0.5431, 0.8056, 0.7282], ["Mg", 0.0412, 0.073, 0.697], ["Al", 0.3849, 0.9166, 0.9175], ["Mg", 0.0645, 0.6854, 0.6473], ["Al", 0.9243, 0.3646, 0.6149], ["Al", 0.0071, 0.5939, 0.7439], ["Al", 0.1281, 0.1758, 0.5977], ["O", 0.9566, 0.4531, 0.569], ["O", 0.3971, 0.7258, 0.5853], ["Al", 0.7071, 0.6796, 0.5051], ["Mg", 0.1456, 0.6316, 0.9227], ["O", 0.0954, 0.6823, 0.4606], ["O", 0.4801, 0.7299, 0.6747], ["Mg", 0.8675, 0.1523, 0.9143], ["Al", 0.7632, 0.8277, 0.8412], ["O", 0.0597, 0.2916, 0.6245], ["Al", 0.9222, 0.4323, 0.9185], ["Al", 0.543, 0.7796, 0.569], ["O", 0.0321, 0.195, 0.8871], ["O", 0.9728, 0.9898, 0.9161], ["O", 0.853, 0.6588, 0.5239], ["O", 0.2478, 0.9641, 0.9409], ["O", 0.7887, 0.9721, 0.8235], ["O", 0.1139, 0.3067, 0.8166], ["Al", 0.4918, 0.811, 0.837], ["O", 0.1618, 0.6145, 0.9841], ["O", 0.5975, 0.6176, 0.9714], ["Mg", 0.6467, 0.9846, 0.5085], ["O", 0.0127, 0.4365, 0.483], ["O", 0.9342, 0.4557, 0.6596], ["O", 0.3038, 0.4551, 0.8398], ["O", 0.322, 0.3204, 0.9018], ["O", 0.2681, 0.9515, 0.5392], ["O", 0.0977, 0.061, 0.6396], ["O", 0.2678, 0.5941, 0.7732], ["Mg", 0.2115, 0.1391, 0.7548], ["O", 0.6177, 0.351, 0.5635], ["O", 0.3901, 0.9127, 0.4559], ["O", 0.0793, 0.6958, 0.5542], ["Mg", 0.7338, 0.0965, 0.6151], ["O", 0.3609, 0.4116, 0.985], ["Al", 0.4908, 0.0129, 0.7651], ["Mg", 0.5116, 0.8991, 0.6485], ["O", 0.722, 0.8285, 0.7187], ["O", 0.5242, 0.2984, 0.9499], ["O", 0.0215, 0.6321, 0.7966], ["O", 0.1844, 0.8318, 0.7901], ["Al", 0.8057, 0.9503, 0.6996], ["Mg", 0.724, 0.1378, 0.8276], ["O", 0.6225, 0.8219, 0.8693], ["O", 0.7956, 0.2712, 0.6066], ["O", 0.1398, 0.1265, 0.4561], ["O", 0.1944, 0.6707, 0.8608], ["O", 0.5958, 0.6372, 0.7408], ["Mg", 0.1636, 0.3723, 0.8777], ["O", 0.2144, 0.0817, 0.8702], ["O", 0.6769, 0.4976, 0.6709], ["Al", 0.8099, 0.8155, 0.608], ["O", 0.6769, 0.2827, 0.4936], ["Mg", 0.4586, 0.5531, 0.7792], ["Al", 0.8161, 0.4719, 0.6959], ["O", 0.3507, 0.9406, 0.6289], ["Mg", 0.1033, 0.8542, 0.7383], ["Al", 0.1115, 0.0681, 0.9169], ["O", 0.7214, 0.0671, 0.9478], ["O", 0.3714, 0.88, 0.8634], ["O", 0.4842, 0.0408, 0.9156], ["O", 0.858, 0.4612, 0.867], ["O", 0.4534, 0.2171, 0.8445], ["O", 0.5051, 0.9807, 0.7097], ["Al", 0.3894, 0.6616, 0.6353], ["Mg", 0.9694, 0.3024, 0.7663], ["O", 0.5074, 0.9112, 0.5393], ["O", 0.9234, 0.2953, 0.95], ["O", 0.898, 0.6834, 0.6146], ["Mg", 0.365, 0.1542, 0.8906], ["Al", 0.748, 0.2547, 0.5472], ["O", 0.4185, 0.2266, 0.5242], ["O", 0.0496, 0.0644, 0.5671], ["Mg", 0.7335, 0.2156, 0.743], ["Al", 0.7439, 0.6954, 0.7505], ["O", 0.4816, 0.8095, 0.9436], ["Mg", 0.8962, 0.6161, 0.8415], ["Mg", 0.7043, 0.4003, 0.8884], ["Al", 0.9478, 0.6149, 0.5658], ["O", 0.8539, 0.6016, 0.7276], ["O", 0.3266, 0.4441, 0.5639], ["O", 0.7291, 0.0893, 0.5512], ["Al", 0.4524, 0.2347, 0.7898], ["O", 0.1238, 0.135, 0.9694], ["Al", 0.3842, 0.3447, 0.7079], ["Mg", 0.9007, 0.0509, 0.5333], ["Mg", 0.5317, 0.6402, 0.9145], ["O", 0.2591, 0.3771, 0.6766], ["O", 0.8747, 0.7701, 0.8745], ["O", 0.0847, 0.6941, 0.7097], ["O", 0.7799, 0.4792, 0.9407], ["Al", 0.0091, 0.3501, 0.5262], ["O", 0.7212, 0.8304, 0.4838], ["O", 0.3243, 0.7277, 0.5023], ["O", 0.0847, 0.4573, 0.7375], ["Mg", 0.2984, 0.448, 0.6239], ["Mg", 0.3992, 0.0552, 0.5831], ["Al", 0.5645, 0.1121, 0.6828], ["Al", 0.4413, 0.3748, 0.8516], ["O", 0.1445, 0.2653, 0.5382], ["Al", 0.5358, 0.3303, 0.5161], ["Mg", 0.2388, 0.5664, 0.7109], ["O", 0.8563, 0.9403, 0.6443], ["Al", 0.2138, 0.9513, 0.6531], ["O", 0.5641, 0.0661, 0.6299], ["O", 0.5854, 0.6587, 0.5386], ["O", 0.0695, 0.4795, 0.9112], ["O", 0.0951, 0.0612, 0.7984], ["O", 0.5052, 0.2532, 0.6922], ["O", 0.479, 0.4588, 0.4896], ["O", 0.4247, 0.4977, 0.7177], ["O", 0.0007, 0.9553, 0.49], ["Mg", 0.2206, 0.7895, 0.5697], ["Mg", 0.6123, 0.418, 0.6194], ["O", 0.6491, 0.8194, 0.6075], ["Mg", 0.0842, 0.3502, 0.6852], ["O", 0.6124, 0.0763, 0.4568], ["Mg", 0.2506, 0.9614, 0.8235], ["Mg", 0.2149, 0.4192, 0.7853], ["Mg", 0.923, 0.0245, 0.788], ["O", 0.3573, 0.0729, 0.7837], ["Mg", 0.1481, 0.0638, 0.5144], ["Al", 0.5439, 0.57, 0.6901], ["O", 0.359, 0.574, 0.9171], ["Al", 0.299, 0.2938, 0.551], ["O", 0.7873, 0.8496, 0.9549], ["O", 0.5049, 0.3901, 0.7992], ["O", 0.0272, 0.753, 0.9433], ["O", 0.5846, 0.1436, 0.7742], ["Mg", 0.995, 0.7764, 0.506], ["Al", 0.1702, 0.6857, 0.8064], ["Al", 0.0071, 0.9534, 0.606], ["O", 0.47, 0.5228, 0.6359], ["O", 0.9405, 0.9589, 0.7288], ["O", 0.6551, 0.6216, 0.4555], ["O", 0.4557, 0.6565, 0.8358], ["Al", 0.3761, 0.8798, 0.5078], ["O", 0.5327, 0.4537, 0.8889], ["O", 0.8262, 0.3538, 0.7298], ["Mg", 0.6343, 0.9136, 0.9247], ["O", 0.5148, 0.8688, 0.7857], ["Al", 0.4144, 0.4153, 0.9324], ["Al", 0.916, 0.8423, 0.9217], ["O", 0.2418, 0.6159, 0.6466], ["O", 0.0741, 0.2157, 0.7247], ["O", 0.1923, 0.9733, 0.7066]]}, "structure_after_r2scan": {"lattice_angstrom": [[11.115, 0.0, 0.0], [0.0, 11.115, 0.0], [0.0, 0.0, 31.975]], "sites_fractional": [["Ga", 0.0243, 0.0018, 0.4353], ["Ga", 0.2133, 0.228, 0.4251], ["Ga", 0.0216, 0.528, 0.4407], ["Ga", 0.2471, 0.7282, 0.4458], ["Ga", 0.4936, 0.9965, 0.4257], ["Ga", 0.6981, 0.211, 0.4413], ["Ga", 0.532, 0.5084, 0.4377], ["Ga", 0.719, 0.7599, 0.4292], ["P", 0.119, 0.3872, 0.3919], ["As", 0.3731, 0.135, 0.3878], ["P", 0.1389, 0.8695, 0.394], ["As", 0.3784, 0.6186, 0.3969], ["P", 0.6282, 0.3666, 0.3935], ["As", 0.87, 0.1229, 0.3991], ["P", 0.6145, 0.8769, 0.3832], ["As", 0.8755, 0.6341, 0.3952], ["Ga", 0.9977, 0.2489, 0.35], ["Ga", 0.2435, 0.9977, 0.3476], ["Ga", 0.0084, 0.7526, 0.3497], ["Ga", 0.2495, 0.5009, 0.3485], ["Ga", 0.5077, 0.2567, 0.3464], ["Ga", 0.7507, 0.0043, 0.3477], ["Ga", 0.4954, 0.7412, 0.3466], ["Ga", 0.7499, 0.5013, 0.3503], ["P", 0.125, 0.125, 0.3042], ["As", 0.375, 0.375, 0.3042], ["P", 0.125, 0.625, 0.3042], ["As", 0.375, 0.875, 0.3042], ["P", 0.625, 0.125, 0.3042], ["As", 0.875, 0.375, 0.3042], ["P", 0.625, 0.625, 0.3042], ["As", 0.875, 0.875, 0.3042], ["Ga", 0.0044, 0.0, 0.2607], ["Ga", 0.2456, 0.25, 0.2607], ["Ga", 0.0044, 0.5, 0.2607], ["Ga", 0.2456, 0.75, 0.2607], ["Ga", 0.5044, 0.0, 0.2607], ["Ga", 0.7456, 0.25, 0.2607], ["Ga", 0.5044, 0.5, 0.2607], ["Ga", 0.7456, 0.75, 0.2607], ["P", 0.125, 0.375, 0.2173], ["As", 0.375, 0.125, 0.2173], ["P", 0.125, 0.875, 0.2173], ["As", 0.375, 0.625, 0.2173], ["P", 0.625, 0.375, 0.2173], ["As", 0.875, 0.125, 0.2173], ["P", 0.625, 0.875, 0.2173], ["As", 0.875, 0.625, 0.2173], ["Ga", 0.0044, 0.25, 0.1738], ["Ga", 0.2456, 0.0, 0.1738], ["Ga", 0.0044, 0.75, 0.1738], ["Ga", 0.2456, 0.5, 0.1738], ["Ga", 0.5044, 0.25, 0.1738], ["Ga", 0.7456, 0.0, 0.1738], ["Ga", 0.5044, 0.75, 0.1738], ["Ga", 0.7456, 0.5, 0.1738], ["P", 0.125, 0.125, 0.1304], ["As", 0.375, 0.375, 0.1304], ["P", 0.125, 0.625, 0.1304], ["As", 0.375, 0.875, 0.1304], ["P", 0.625, 0.125, 0.1304], ["As", 0.875, 0.375, 0.1304], ["P", 0.625, 0.625, 0.1304], ["As", 0.875, 0.875, 0.1304], ["Ga", 0.0037, 0.9995, 0.0859], ["Ga", 0.2446, 0.2456, 0.0862], ["Ga", 0.9981, 0.4999, 0.0852], ["Ga", 0.2446, 0.755, 0.0879], ["Ga", 0.5042, 0.0003, 0.0849], ["Ga", 0.7484, 0.2452, 0.0846], ["Ga", 0.5087, 0.5015, 0.0881], ["Ga", 0.7488, 0.7478, 0.0847], ["P", 0.1162, 0.3653, 0.0441], ["As", 0.373, 0.1241, 0.0389], ["P", 0.1252, 0.8742, 0.0419], ["As", 0.3809, 0.6344, 0.0483], ["P", 0.63, 0.3819, 0.0437], ["As", 0.8772, 0.1151, 0.0387], ["P", 0.6263, 0.8745, 0.041], ["As", 0.8739, 0.6229, 0.0375], ["Ga", 0.0108, 0.239, 0.9943], ["Ga", 0.222, 0.0141, 0.9968], ["Ga", 0.0422, 0.7173, 0.9993], ["Ga", 0.249, 0.4995, 0.0129], ["Ga", 0.4764, 0.2919, 0.0052], ["Ga", 0.7667, 0.9686, 0.9939], ["Ga", 0.5136, 0.7369, 0.9997], ["Ga", 0.7212, 0.5168, 0.9929], ["O", 0.3179, 0.2721, 0.7562], ["Mg", 0.5996, 0.157, 0.9234], ["O", 0.8887, 0.2309, 0.5292], ["O", 0.8422, 0.1698, 0.7882], ["O", 0.2816, 0.1804, 0.5929], ["O", 0.7179, 0.2103, 0.8816], ["O", 0.7639, 0.6973, 0.8038], ["Mg", 0.402, 0.5701, 0.5305], ["O", 0.716, 0.0764, 0.6971], ["O", 0.8835, 0.8908, 0.5716], ["O", 0.1118, 0.8329, 0.6241], ["Al", 0.0951, 0.1505, 0.8395], ["Al", 0.326, 0.5778, 0.8631], ["Mg", 0.5355, 0.7888, 0.7285], ["Mg", 0.0274, 0.0594, 0.6962], ["Al", 0.3805, 0.9057, 0.9175], ["Mg", 0.0576, 0.6729, 0.6475], ["Al", 0.915, 0.3563, 0.6148], ["Al", 0.0004, 0.5799, 0.7437], ["Al", 0.1209, 0.1675, 0.5959], ["O", 0.9485, 0.446, 0.5694], ["O", 0.3923, 0.7134, 0.5858], ["Al", 0.7021, 0.6726, 0.5047], ["Mg", 0.1429, 0.6212, 0.9228], ["O", 0.094, 0.6708, 0.4595], ["O", 0.4727, 0.7131, 0.6749], ["Mg", 0.8636, 0.1422, 0.9151], ["Al", 0.7558, 0.8131, 0.8416], ["O", 0.0465, 0.2765, 0.6245], ["Al", 0.9157, 0.4246, 0.9196], ["Al", 0.5385, 0.7678, 0.5697], ["O", 0.0308, 0.1862, 0.8878], ["O", 0.9685, 0.9806, 0.917], ["O", 0.8485, 0.6504, 0.5228], ["O", 0.2456, 0.9576, 0.9416], ["O", 0.7803, 0.959, 0.8252], ["O", 0.1041, 0.2931, 0.8167], ["Al", 0.4851, 0.7935, 0.8373], ["O", 0.1632, 0.6112, 0.9846], ["O", 0.5948, 0.6121, 0.9736], ["Mg", 0.6384, 0.976, 0.5084], ["O", 0.0054, 0.4278, 0.483], ["O", 0.9282, 0.4457, 0.6599], ["O", 0.3042, 0.4344, 0.8409], ["O", 0.2994, 0.3002, 0.909], ["O", 0.2637, 0.9395, 0.5404], ["O", 0.0909, 0.0504, 0.639], ["O", 0.2615, 0.5762, 0.7736], ["Mg", 0.2029, 0.1186, 0.7532], ["O", 0.602, 0.3359, 0.5629], ["O", 0.3912, 0.9102, 0.4576], ["O", 0.0725, 0.6886, 0.5533], ["Mg", 0.722, 0.0882, 0.6135], ["O", 0.3653, 0.4094, 0.9865], ["Al", 0.4851, 0.9962, 0.7657], ["Mg", 0.5038, 0.8842, 0.6491], ["O", 0.7145, 0.8122, 0.7198], ["O", 0.5191, 0.287, 0.9497], ["O", 0.0157, 0.6193, 0.7964], ["O", 0.1808, 0.8167, 0.7898], ["Al", 0.7973, 0.9346, 0.701], ["Mg", 0.7168, 0.1251, 0.8283], ["O", 0.6156, 0.8052, 0.8699], ["O", 0.7809, 0.2678, 0.6073], ["O", 0.1358, 0.1192, 0.457], ["O", 0.1897, 0.6522, 0.8602], ["O", 0.5884, 0.6203, 0.7409], ["Mg", 0.1506, 0.3518, 0.8814], ["O", 0.2086, 0.0669, 0.87], ["O", 0.6698, 0.4809, 0.6713], ["Al", 0.8032, 0.8065, 0.6096], ["O", 0.67, 0.2802, 0.493], ["Mg", 0.4523, 0.5385, 0.7776], ["Al", 0.8095, 0.4572, 0.696], ["O", 0.3424, 0.9273, 0.6306], ["Mg", 0.0942, 0.8418, 0.739], ["Al", 0.1081, 0.0583, 0.9176], ["O", 0.717, 0.0569, 0.9484], ["O", 0.3655, 0.863, 0.8641], ["O", 0.4802, 0.0291, 0.9144], ["O", 0.8525, 0.4509, 0.8682], ["O", 0.4434, 0.2094, 0.8449], ["O", 0.4984, 0.9642, 0.7104], ["Al", 0.3829, 0.6453, 0.6352], ["Mg", 0.9635, 0.2871, 0.7664], ["O", 0.5017, 0.901, 0.5412], ["O", 0.9178, 0.2864, 0.9504], ["O", 0.892, 0.6742, 0.6142], ["Mg", 0.3565, 0.1451, 0.8915], ["Al", 0.7361, 0.2468, 0.5462], ["O", 0.4032, 0.2252, 0.518], ["O", 0.045, 0.0528, 0.566], ["Mg", 0.7259, 0.2024, 0.7437], ["Al", 0.7361, 0.6788, 0.751], ["O", 0.4762, 0.8002, 0.9447], ["Mg", 0.8913, 0.604, 0.8417], ["Mg", 0.6999, 0.3885, 0.8901], ["Al", 0.9413, 0.6077, 0.5652], ["O", 0.8464, 0.5848, 0.7286], ["O", 0.3196, 0.4347, 0.5636], ["O", 0.7192, 0.0823, 0.5507], ["Al", 0.4425, 0.2163, 0.7895], ["O", 0.118, 0.1254, 0.9704], ["Al", 0.3763, 0.3286, 0.708], ["Mg", 0.8931, 0.0415, 0.5331], ["Mg", 0.5234, 0.6281, 0.9173], ["O", 0.2512, 0.3607, 0.6765], ["O", 0.8695, 0.7591, 0.8749], ["O", 0.0774, 0.6814, 0.71], ["O", 0.7747, 0.4713, 0.9421], ["Al", 0.999, 0.3428, 0.5266], ["O", 0.7153, 0.8247, 0.4846], ["O", 0.3194, 0.7197, 0.5019], ["O", 0.0783, 0.4435, 0.7374], ["Mg", 0.2934, 0.4314, 0.6237], ["Mg", 0.3883, 0.0378, 0.5845], ["Al", 0.5579, 0.096, 0.6836], ["Al", 0.4492, 0.367, 0.8475], ["O", 0.1332, 0.2599, 0.5403], ["Al", 0.5255, 0.3243, 0.5139], ["Mg", 0.2312, 0.548, 0.7108], ["O", 0.8506, 0.9257, 0.647], ["Al", 0.2045, 0.9401, 0.6539], ["O", 0.5567, 0.0516, 0.6307], ["O", 0.5819, 0.6493, 0.5388], ["O", 0.0633, 0.47, 0.9133], ["O", 0.0875, 0.0463, 0.7989], ["O", 0.4968, 0.236, 0.6932], ["O", 0.4739, 0.4562, 0.4885], ["O", 0.4165, 0.4819, 0.7173], ["O", 0.9958, 0.9442, 0.4895], ["Mg", 0.2146, 0.7783, 0.57], ["Mg", 0.609, 0.4006, 0.6191], ["O", 0.6421, 0.8066, 0.6093], ["Mg", 0.0759, 0.3346, 0.6852], ["O", 0.6128, 0.0717, 0.457], ["Mg", 0.2448, 0.9459, 0.8239], ["Mg", 0.2086, 0.4024, 0.7862], ["Mg", 0.9144, 0.0113, 0.7889], ["O", 0.3516, 0.0583, 0.7839], ["Mg", 0.1427, 0.0469, 0.5139], ["Al", 0.5366, 0.5532, 0.6897], ["O", 0.3532, 0.5591, 0.9172], ["Al", 0.2903, 0.2855, 0.5492], ["O", 0.7843, 0.8394, 0.9556], ["O", 0.5047, 0.3738, 0.7957], ["O", 0.0251, 0.7451, 0.9432], ["O", 0.5774, 0.1267, 0.7757], ["Mg", 0.992, 0.7624, 0.503], ["Al", 0.1655, 0.6706, 0.806], ["Al", 0.0019, 0.9435, 0.6056], ["O", 0.4637, 0.5063, 0.636], ["O", 0.9317, 0.9448, 0.7303], ["O", 0.6519, 0.6178, 0.4548], ["O", 0.4492, 0.6392, 0.8348], ["Al", 0.3725, 0.8703, 0.5084], ["O", 0.5276, 0.4392, 0.8885], ["O", 0.8213, 0.3371, 0.7291], ["Mg", 0.6302, 0.9014, 0.925], ["O", 0.5079, 0.8523, 0.7863], ["Al", 0.4029, 0.3984, 0.9321], ["Al", 0.912, 0.8324, 0.9217], ["O", 0.2347, 0.6004, 0.6466], ["O", 0.0654, 0.2, 0.7245], ["O", 0.1812, 0.9637, 0.7074]]}, "definitions": "The barrier for holes is the channel's valence edge less the insulator's, and that for electrons is the insulator's conduction edge less the channel's. By our own rule, the glass's valence edge passes over one filled level for every 20 anions, which in oxides usually puts it 0.2 to 0.7 eV under the highest, and with nitrogen can put it further. Its conduction edge passes over up to as many empty levels that are spread over fewer than ten atoms.", "run_times": ["r²SCAN and HSE06 on the channel's crystal in our DFT code (8 atoms): 49 s on 16 vCPUs (AMD EPYC).", "melt, quench and vibrations of the glass with PET-MAD, 6 runs (126 atoms): 1,269 to 2,663 s each on 4 vCPUs (AMD EPYC, Intel Xeon).", "r²SCAN relaxation of the glass in our DFT code, 6 runs (126 atoms): 90 to 244 s each on 16 vCPUs (AMD EPYC, Intel Xeon).", "levels of the glass in our DFT code, once with HSE06 and twice with dielectric-dependent PBE0, 6 runs (126 atoms): 185 to 324 s each on 16 vCPUs (AMD EPYC).", "melt and quench of the insulator on the channel with PET-MAD, 10 runs (253 atoms): 634 to 1,503 s each on 16 vCPUs (AMD EPYC, Intel Xeon).", "r²SCAN relaxation of the stack in our DFT code, 10 runs (253 atoms): 143 to 436 s each on 16 vCPUs (AMD EPYC, Intel Xeon)."]}